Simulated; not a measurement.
{"formula": "TlLu2F7", "space_group": "Cmmm", "property": "spin–orbit splittings at the band edges", "method": {"name": "r²SCAN with spin–orbit coupling", "program": "dft", "known_error": "In our tests on 11 semiconductors with no atom heavier than tellurium, r²SCAN's split-off energies were typically 5% under the measured ones (in Carrier and Wei, arXiv:cond-mat/0403409), while its gaps are usually too narrow, and its spin splittings have had only one test against measurement (Sakano et al., arXiv:1205.3005)."}, "notes": ["The bands, and so the gap, were made self-consistent with spin–orbit coupling, with no atom moved.", "The crystal has an inversion, which with time reversal keeps every level twofold, so no band's spins are split.", "r²SCAN puts lutetium's filled 4f level too high, so it may form the valence top here or mix into it, where a real crystal's doesn't.", "Coordinates of k are in the reciprocal axes of the conventional cell.", "The remaining notes are on the crystal's structure and ground state.", "Without spin–orbit coupling, the gap in r²SCAN of a halide of Tl or Pb is typically about 10% too narrow.", "With spin–orbit coupling a gap in r²SCAN is usually too narrow, so it needn't be nearer the real one than the gap without."], "structure": {"cell": {"a": 6.876, "b": 11.133, "c": 4.27}, "sites": [["Tl", "2a", 0, 0, 0], ["Lu", "4j", 0, 0.3071, 0.5], ["F", "2c", 0.5, 0, 0.5], ["F", "4i", 0, 0.2955, 0], ["F", "8q", 0.1891, 0.1452, 0.5]], "relaxed_in": "r²SCAN", "starting_structure": "a calculated one, made by putting other elements into a structure from the Materials Project or the Crystallography Open Database and relaxing it with the learned potential PET-OMat"}, "values": {"r²SCAN_gap_without_the_coupling_eV": 5.7, "r²SCAN_gap_with_the_coupling_eV": 5.08, "valence_top_at": "Γ", "conduction_bottom_at": "zone-boundary point k = (0.5, 0.5, 0)", "valence_spin_splitting_meV": 0, "valence_spin_splitting_coefficient_α_eV_Å": 0, "conduction_spin_splitting_meV": 0, "conduction_spin_splitting_coefficient_α_eV_Å": 0}, "ground_state": {"method": "r²SCAN", "program": "dft", "energy_above_hull_meV_per_atom": 21, "magnetic_order": "none"}, "notes_on_the_results": {"notes": ["Without the coupling, neither edge is a threefold level that lies clear of the other bands, so no split-off energy is given."]}, "run_times": {"this_property": ["r²SCAN+SOC single point with band energies (10 atoms, 60 k-points, with a search for the band edges over many further k-points): 7 s on 16 vCPUs (AMD EPYC)."]}}